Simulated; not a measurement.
{"formula": "La3PdO6", "space_group": "R-3", "property": "refractive index and optical absorption", "method": {"name": "r²SCAN by independent particles, moved to HSE06's gap, without excitons, local fields, phonons or spin–orbit coupling", "program": "dft", "known_error": "We have no test on magnets, and in our tests on 54 other crystals with direct gaps over 1.2 eV, it missed the refractive index measured below the gap by 3% on average."}, "notes": ["In a magnet one shift for all transitions is crude, and those within an ion's own shell, which colour many such crystals, are missing. r²SCAN misplaces the f levels of La, so the transitions from or to them are unreliable.", "The onsets share the error of HSE06's gap. In our one test on a magnet of a 4d or 5d metal HSE06's gap was about 2 eV wider than the measured one, and in 44 magnetic insulators of 3d metals it missed by 0.7 eV on average.", "The remaining notes are on the crystal's structure and ground state.", "r²SCAN can choose the wrong magnetic order, or give one to a crystal that really has none."], "caution": "The crystal's structure or ground state is in some doubt; see the notes after the results.", "structure": {"cell": {"a": 10.323, "c": 10.087}, "sites": [["La", "18f", 0.0501, 0.2682, 0.168], ["Pd", "3a", 0, 0, 0], ["Pd", "3b", 0, 0, 0.5], ["O", "18f", 0.0341, 0.2124, 0.9039], ["O", "18f", 0.0437, 0.1917, 0.3971]], "relaxed_in": "r²SCAN", "starting_structure": "a calculated one from the Alexandria database"}, "values": {"refractive_index_at_long_wavelengths": 2.22, "electronic_permittivity": 4.95, "refractive_index_at_589_nm": 2.33, "refractive_index_at_589_nm_by_polarisation": {"across c": 2.39, "along c": 2.21}, "birefringence_at_long_wavelengths": 0.145, "birefringence_at_589_nm": 0.184, "abbe_number": null, "onset_of_direct_absorption_at_1_per_μm_eV": 2.72, "onset_above_band_gap_eV": 0.0, "onset_of_direct_absorption_at_10_per_μm_eV": 2.76, "direct_absorption_at_589_nm_per_μm": 0, "efficiency_of_an_ideal_solar_cell_0.5_μm_thick_by_direct_absorption_percent": 4.4}, "ground_state": {"method": "r²SCAN", "program": "dft", "energy_above_hull_meV_per_atom": 93, "magnetic_order": "antiferromagnetic"}, "notes_on_the_results": {"notes": ["Every transition is moved up by 1.22 eV, which makes the least direct gap 2.72 eV, as in HSE06. That is also its band gap, to within 0.02 eV.", "The transition across r²SCAN's least direct gap is forbidden or nearly so: its Kane energy 2|p|²/m is under 0.01 eV. The first transition at that point whose mean Kane energy is 1 eV or more lies 1.37 eV higher. But absorption is strong just above that gap, so the transition across the least direct gap doesn't describe the edge.", "Up to 10 eV, the mean ε₂, smoothed by 0.1 eV, has peaks of 0.98 at 3.6 eV, 6.3 at 4.2 eV, 4.0 at 6.2 eV and 4.1 at 7.5 eV.", "The mean index rises by 0.1190 from 656 to 486 nm, for an Abbe number of 11.2, which doesn't count, since the crystal absorbs at or near those wavelengths.", "Sunlight (AM1.5G) offers 3.9 mA/cm² above the band gap of 2.71 eV, of which a film 500 nm thick on a mirror, with no reflection at its front, absorbs 2.0. With only the radiative loss of a perfect absorber with that gap, a film's efficiency would be 4.4%.", "The remaining notes are on the crystal's structure and ground state.", "Without a U, the gap in r²SCAN of a compound with moments on an open d shell can be several times too narrow."]}, "run_times": {"this_property": ["HSE06 single point with band energies (40 atoms, 16 k-points, bands at 2 k-points, spin-polarised): 81 s on 32 vCPUs (AMD EPYC).", "r²SCAN single point with independent-particle optics (40 atoms, 81 k-points, 466 bands, k·p interpolation between the k-points, spin-polarised): 3.6 min on 16 vCPUs (Intel Xeon).", "r²SCAN single point with independent-particle optics (40 atoms, 81 k-points, 1 k-point for the optics, 216 empty bands, spin-polarised): 44 s on 16 vCPUs (AMD EPYC).", "Together these used 1.9 vCPU-hours."]}}